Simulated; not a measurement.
{"formula": "CrSi", "space_group": "P2_13", "property": "relaxed structure and ground state", "method": {"name": "rVV10", "program": "VASP 6.6.1", "in_general": "The crystal is relaxed with density functional theory in VASP, a plane-wave PAW code, using rVV10, a nonlocal van der Waals functional, with spin. DFT starts from a learned potential's guess (PET-MAD or PET-OMat) where that lies near the starting structure, and from the starting structure too where the guess goes far. A few collinear magnetic orders are tried wherever a moment survives, and the relaxation keeps the starting symmetry unless such an order lowers it. All this is at 0 K, for perfectly ordered crystals, without zero-point energy, spin–orbit coupling or a Hubbard U. VASP gives the energies, forces and stresses, and our own optimiser moves the atoms and the cell, with the stress corrected for the finite cutoff."}, "values": {"volume_Å3_per_atom": 12.22, "density_g_per_cm3": 5.44, "formation_energy_eV_per_atom": -0.18, "band_gap_eV": 0.0, "magnetic_order": "none"}, "structure": {"cell": {"a": 4.607}, "sites": [["Cr", "4a", 0.1122, 0.1122, 0.1122], ["Si", "4a", 0.4024, 0.4024, 0.4024]], "relaxed_in": "rVV10", "starting_structure": "a measured one from the Crystallography Open Database", "before_relaxation": {"space_group": "P2_13", "cell": {"a": 4.62}, "sites": [["Cr", "4a", 0.114, 0.114, 0.114], ["Si", "4a", 0.404, 0.404, 0.404]]}}, "measured": ["Measured at an unlisted temperature: a = 4.620 Å (Arkiv foer Kemi, Mineralogi och Geologi, A 11, 1, 1934; COD 1010034). Cells that old were often given in kX units, and so may be 0.2% too short. The relaxed volume is 0.8% smaller. In the measured cell, the relaxed fractional coordinates put every atom within 0.02 Å of its measured place."], "notes_on_the_results": {"notes": ["Relaxed CrSi: space group P2_13, 8 atoms in the primitive cell, 12.22 Å³ per atom, 5.44 g/cm³", "Neighbours: Cr has 7 Si (1 at 2.32, 3 at 2.44 and 3 at 2.56 Å) and 6 Cr at 2.83 Å. Si has 7 Cr (1 at 2.32, 3 at 2.44 and 3 at 2.56 Å). The shortest Si–Si distance is 2.84 Å.", "Formation energy: −0.180 eV per atom, from antiferromagnetic bcc Cr (space group Im-3m) and Si (space group Fd-3m).", "Magnetism: no moments. Weak ones appear on a coarse mesh of k-points, but not on the finest.", "Band gap (rVV10): none, so it is a metal. The density of states at the Fermi level, averaged over about 0.1 eV, is 1.13 per eV per atom."]}, "run_times": {"this_calculation": ["VASP, rVV10 single point, 14 runs (8 atoms): from 18 s (250 k-points, light settings) to 2.0 min (250 k-points, spin-polarised, light settings) on 16 vCPUs (AMD EPYC), summing to 14 min.", "VASP, rVV10 single point, 9 runs (16 atoms, spin-polarised, light settings): from 2.8 min (5×5×5 k-mesh) to 8.6 min (128 k-points) on 32 vCPUs, summing to 40 min.", "The learned potential PET-OMat, finite-difference Hessian to precondition DFT's relaxation, 4 runs (8 atoms): 8 to 9 s each on 4 vCPUs (Intel Xeon), summing to 33 s.", "VASP, rVV10 relaxation, 4 runs (8 atoms, 250 k-points): from 1.7 min (3 steps) to 8.6 min (spin-polarised, 6 steps) on 16 vCPUs (AMD EPYC), summing to 20 min.", "VASP, rVV10 single point with band energies (8 atoms, 432 k-points, bands at 69 k-points): 63 s on 16 vCPUs (AMD EPYC).", "Together these used 30 vCPU-hours."]}}